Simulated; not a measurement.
{"formula": "Cu6CrO8", "space_group": "Fm-3m", "property": "altermagnetism and spin splitting", "method": {"name": "r²SCAN+U (U = 3 eV on Cu and 1 eV on Cr)", "program": "dft", "known_error": "Its classing of a given order agreed with a second analysis for all 137 antiferromagnets in our tests, so it is as sure as the calculated order and structure."}, "notes": ["These values belong to the calculated collinear order, which may well not be the real one, and another order would have others.", "The remaining notes are on the crystal's structure and ground state.", "In our tests on ten oxides and oxychlorides of divalent Cu, the gap in r²SCAN with a U missed measured ones by 0.4 eV on average, and was from 1.0 too narrow to 0.4 too wide.", "r²SCAN+U can choose the wrong magnetic order, or give one to a crystal that really has none."], "caution": "The crystal's structure or ground state is in some doubt; see the notes after the results.", "structure": {"cell": {"a": 9.028}, "sites": [["Cu", "24d", 0, 0.25, 0.25], ["Cr", "4a", 0, 0, 0], ["O", "32f", 0.1351, 0.1351, 0.1351]], "relaxed_in": "r²SCAN+U (U = 3 eV on Cu and 1 eV on Cr)", "starting_structure": "a calculated one, made by putting other elements into a structure from the Materials Project or the Crystallography Open Database and relaxing it with the learned potential PET-OMat"}, "values": {"is_altermagnet": false, "largest_spin_moment_within_a_sphere_μB": 2.11}, "ground_state": {"method": "r²SCAN+U", "program": "dft", "energy_above_hull_meV_per_atom": 118, "magnetic_order": "antiferromagnetic"}, "notes_on_the_results": {"notes": ["In the calculated order, spins are opposed in 1/4 of the Cr–Cu pairs at 3.19 Å and in 5/12 of the Cu–Cu pairs at 3.19 Å. The real crystal's pattern can be another.", "It isn't an altermagnet, since a translation takes one spin's atoms to the other's, which makes the two spins' bands the same at every k-point. None of the orders that were searched is one.", "The remaining notes are on the crystal's structure and ground state.", "In its magnetic order, a distortion strains the crystal by up to 0.4% and shifts atoms by up to 0.03 Å, which is averaged out in the structure that is given."]}}